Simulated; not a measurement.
{"property": "binding of a point defect to a dislocation", "host": "AlP", "host_structure": "zinc-blende", "dislocation": "30° Shockley partial", "burgers_vector": "1/6⟨112⟩, 2.24 Å long", "line": "⟨110⟩", "glide_plane": "{111}", "core": "P core", "form": "glide set, with its core atoms paired along the line", "defect": "Au in place of Al", "series": ["Substitutes for Al, and its vacancy, at the 30° Shockley partial (P core) in AlP, by defect", "Au in place of Al at the dislocations of AlP, by dislocation"], "definition": "The defect's energy in the perfect crystal less that at its best place found at the core, each over the same cell without it, so that a positive value means attraction. The defect is defined by the atoms added and removed, and may take any shape. The main value has the Fermi level at the middle of each method's own gap, and on each side the charge that HSE06 makes stable there, among those found. The cores' own bands keep their filling.", "cell": "A periodic cell of 576 atoms, 15.5 Å long along the line, has two straight dislocations of opposite sign, joined by a ribbon of intrinsic stacking fault. Each lies 19 Å from the nearest other, and the cell was strained to cancel its mean stress, except along the line. The two cores are chemically unlike, and can carry opposite charges, which shifts each one's electrostatic potential. One dislocation takes the defect.", "method": "Plane-wave PAW DFT in our DFT code, at 0 K, with no vibrations or spin–orbit coupling. Every run has a cutoff of 330 eV (the middle of its fade, and below the program's default for many elements) and Gaussian smearing of 0.01 eV. r²SCAN relaxed the structures, at its own lattice. The values in HSE06 and a dielectric-dependent r²SCAN hybrid (13.6% exact exchange, which is 1/ε∞ in r²SCAN) are single points on those. Each supercell's energy follows our DFT code's search for lower electronic states, magnetic ones included. The reference is a perfect supercell of 576 atoms with the same length along the line. Forces are under 0.02 eV/Å, at the k-point (¼, ¼, ¼). Charged cells have Kumagai and Oba's correction, with r²SCAN's static permittivity (a mean of 9.5), and the two cells are aligned by the potential at the atoms farthest from the cores. A charge counts only where our own test finds its carriers bound to the defect, and not spread through the cell or along a core. A carrier that only a hybrid's own relaxation would trap is missed.", "search": "At the core the learned potential PET-MAD made 67 relaxations, from unlike sites and from random leaps. At each charge of the main search another learned potential relaxed 47 starts. DFT relaxed 14 structures: the lowest of those and some sites picked for their strain or bonding, and at other charges its own lowest and some with a bond opened. The perfect crystal was searched likewise, with 8 in DFT.", "known_errors": "This kind of calculation missed its small check against measurements. In Si, r²SCAN binds neutral O 44% and neutral B 90% more strongly than measured, and neutral Au 53% more weakly, though measurements average over sites. A weaker check of sites, mostly against images of nitride alloys, passed with 9 of 10: in eight cases in GaN, AlN and diamond (four from one experiment) r²SCAN puts the solute on the observed side of the core, as its size alone would, and in GaN it picks the dislocation that gathers more Al, but not the one that gathers more Mg. Binding energies in other hosts, and the charge levels, are unchecked. In 15 repeats, a cell with 1.8 times the atoms changed r²SCAN's binding by 0.025 eV (3%) on average, and by up to 0.08 eV (20%) for a charged dopant in GaAs. In 5, a longer line changed it by 0.016 eV (1%) on average. In 29 random cases, two searches from different seeds, one twice as wide and neither with exchanges of atoms, gave main values within 0.05 eV in 25. For a vacancy and an interstitial in SiC they differed by 0.6 and 0.7 eV (19 and 66%). In 6 cases the energy at some charge differed by over 0.1 eV, so the other charges and the levels are less sure. On 67 bindings in 14 semiconductors, r²SCAN in VASP differed by 0.024 eV (2%) on average, and at most by 0.18 eV (43%), for Cu in InP. That leaves out five in which VASP ended in another spin state, and those in which it gave no value. In 58 tests of r²SCAN, PBEsol and RPBE on small cells, these settings gave forces within 0.5% of those at 600 eV with the default cores.", "doubts": ["A charged defect's binding here includes the electrostatic potential of a charged line, which depends on the distance to the other core, and in a real crystal on its screening.", "Some of these results are doubtful; see the notes after them."], "charge": {"at_the_core": -1, "in_the_perfect_crystal": -1}, "binding_energy_eV": {"r²SCAN": 1.23, "HSE06": 1.25, "dielectric-dependent r²SCAN hybrid": 1.27}, "agreement": "All find attraction. They span 0.04 eV, or 3% of their mean size.", "by_charge": {"+2": {"r²SCAN at the core": "not calculated", "r²SCAN in the perfect crystal": "4 P at 2.42–2.43 Å, 0.0 μB, and metastable, as freeing carriers to a band gains 0.24 eV"}, "+1": {"r²SCAN at the core": "changes the other dislocation's bonds, probably by passing carriers to it", "r²SCAN in the perfect crystal": "4 P at 2.44 Å, 3.0 μB"}, "0": {"r²SCAN at the core": "changes the other dislocation's bonds, probably by passing carriers to it", "r²SCAN in the perfect crystal": "4 P at 2.42–2.43 Å, 0.0 μB"}, "−1": {"r²SCAN at the core": "4 P at 2.44–2.49 Å, 1.0 μB", "r²SCAN in the perfect crystal": "4 P at 2.43–2.44 Å, 1.0 μB", "binding_eV": {"r²SCAN": 1.23, "HSE06": 1.25}}, "−2": {"r²SCAN at the core": "4 P at 2.43–2.50 Å, 0.0 μB, but not stable while the clean core is neutral, so the core itself may hold these carriers", "r²SCAN in the perfect crystal": "4 P at 2.43 Å, 0.0 μB"}}, "charge_levels": {"about": "Transitions between the charges that count, in eV above the perfect crystal's valence edge, so with no shallow, hydrogen-like ones. HSE06 has only the charges that r²SCAN makes stable, or nearly so, in or near its gap, at the core or in the crystal. The core's are given only within the window in which the clean core stays neutral, as judged by the clean array's bands and by opening a bond to trap two carriers.", "r²SCAN": {"crystal's_gap": 1.92, "in_the_perfect_crystal": {"+1/0": 0.28, "0/−1": 0.74, "−1/−2": 1.3}, "window": [1.04, 1.38], "at_the_core": "none found", "binding_eV_with_the_Fermi_level_at_the_window's_ends": [1.23, 1.15]}, "HSE06": {"crystal's_gap": 2.28, "in_the_perfect_crystal": {"+1/0": 0.42, "0/−1": 0.92, "−1/−2": 1.48}, "window": [1.08, 1.72], "at_the_core": "none found", "binding_eV_with_the_Fermi_level_at_the_window's_ends": [1.25, 1.02]}}, "structures_in_r²SCAN": {"about": "Of the main states. Atoms are given in Å from the guest, with z along the line, and at the core y normal to {111}. The crystal's nearest neighbours are 2.37 Å apart. A Löwdin charge depends on its basis, and suits only a comparison of the two places.", "clean_core": {"period_ang": 7.75, "in_7.75_ang_of_line": {"rings_of_3_4_5_or_7_atoms": {"5": 3}, "atoms_without_their_four_usual_neighbours": {"P bonded to 3 Al and 1 P": 2}}, "shortest_and_longest_bonds_ang": {"Al–P": [2.32, 2.46], "P–P": [2.28, 2.28]}, "least_and_greatest_bond_angle_deg": [90, 125]}, "at_the_core": {"ang_from_the_core's_middle": 1.7, "side": "level with its middle", "clean_site's_Voronoi_volume_percent_over_the_crystal's": 8.7, "clean_site's_neighbours": {"P": 4}, "electron's_potential_energy_at_the_clean_site_over_the_far_atoms'_eV": -0.55, "nearest_atoms": "4 P at 2.44–2.49 Å", "ang_off_its_site": 0.11, "host_atoms_that_moved_over_0.3_bonds": 0, "Lowdin_charge_e": 0.7, "moment_added_to_the_cell_muB": 1.0, "guest's_Hirshfeld_moment_muB": 0.24, "charge_correction_eV": 0.08, "atoms": ["Au 0.00 0.00 0.00", "P 1.20 -0.66 -2.02", "P -1.98 -0.84 1.17", "P 1.34 -0.86 1.87", "P -0.25 2.40 -0.64", "Al -1.36 3.15 1.26", "Al 0.19 0.05 3.68", "Al -1.94 -3.11 0.42", "Al 1.34 -3.01 -1.87", "Al 2.00 3.18 -0.48", "Al 3.46 0.07 1.72", "Al 1.41 -3.17 2.03", "Al 3.41 0.10 -2.15", "P -1.95 -0.90 3.42", "Al 0.23 0.10 -4.04", "P -0.15 2.39 3.28", "Al -4.05 0.13 0.73", "P -0.90 -3.77 -1.65"]}, "in_the_perfect_crystal": {"nearest_atoms": "4 P at 2.43–2.44 Å", "ang_off_its_site": 0.01, "host_atoms_that_moved_over_0.3_bonds": 0, "Lowdin_charge_e": 0.73, "moment_added_to_the_cell_muB": 1.0, "guest's_Hirshfeld_moment_muB": 0.24, "charge_correction_eV": 0.09, "atoms": ["Au 0.00 0.00 0.00", "P 0.09 2.43 -0.01", "P -2.26 -0.89 -0.01", "P 1.10 -0.78 -2.03", "P 1.11 -0.79 2.02", "Al -3.31 -0.04 1.91", "Al -1.06 3.14 1.91", "Al -3.32 -0.04 -1.92", "Al -1.07 3.14 -1.92", "Al 3.31 0.00 -1.95", "Al 3.31 0.00 1.95", "Al 1.10 -3.13 -1.95", "Al 1.10 -3.13 1.95", "Al 0.02 -0.01 3.91", "Al 0.01 -0.01 -3.92", "Al 2.27 3.20 0.00", "Al -2.26 -3.21 0.00"]}}, "notes_on_the_results": {"doubts": ["In r²SCAN the clean cell would itself take up charge at that Fermi level, so the neutral line isn't the true reference there."]}, "run_times": ["r²SCAN relaxation of the host alone in the dipole's cell, with a search for lower electronic states, in our DFT code (576 atoms): 26 s on one H100.", "a search of a defect's sites and shapes, with the learned potential PET-MAD, 2 runs (576 atoms): 223 to 230 s each on 16 vCPUs (AMD EPYC 9755).", "r²SCAN relaxation of the defect in the dipole's cell, with a search for lower electronic states, in our DFT code, 14 runs (576 atoms): 43 to 234 s each on one H100.", "relaxations with a learned potential, and not DFT, 10 runs (576 atoms): 3 to 9 s each on one shared H100.", "HSE06 single point of the defect in the dipole's cell, with a search for lower electronic states, in our DFT code, 2 runs (576 atoms): 53 to 55 s each on one H100.", "HSE06 single point of the host alone in the dipole's cell, with a search for lower electronic states, in our DFT code (576 atoms): 45 s on one H100.", "r²SCAN relaxation of carriers that the clean core traps, in the dipole's cell, with a search for lower electronic states, in our DFT code, 2 runs (576 atoms): 28 to 35 s each on one H100.", "HSE06 single point of carriers that the clean core traps, in the dipole's cell, with a search for lower electronic states, in our DFT code (576 atoms): 48 s on one H100.", "dielectric-dependent r²SCAN hybrid single point of the defect in the dipole's cell, with a search for lower electronic states, in our DFT code (576 atoms): 82 s on one H100.", "dielectric-dependent r²SCAN hybrid single point of the host alone in the dipole's cell, with a search for lower electronic states, in our DFT code (576 atoms): 65 s on one H100.", "r²SCAN relaxation of the host alone in the perfect supercell, with a search for lower electronic states, in our DFT code (576 atoms): 24 s on one H100.", "r²SCAN relaxation of the defect in the perfect supercell, with a search for lower electronic states, in our DFT code, 8 runs (576 atoms): 36 to 223 s each on one H100.", "HSE06 single point of the defect in the perfect supercell, with a search for lower electronic states, in our DFT code, 5 runs (576 atoms): 51 to 438 s each on one H100.", "HSE06 single point of the host alone in the perfect supercell, with a search for lower electronic states, in our DFT code (576 atoms): 44 s on one H100.", "dielectric-dependent r²SCAN hybrid single point of the defect in the perfect supercell, with a search for lower electronic states, in our DFT code (576 atoms): 99 s on one H100.", "dielectric-dependent r²SCAN hybrid single point of the host alone in the perfect supercell, with a search for lower electronic states, in our DFT code (576 atoms): 68 s on one H100."]}